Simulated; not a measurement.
{"fragment": "MoF6", "formula": "MoF6", "covered_by": "H*, 6 in the cell, or 5.3 a nm²", "face": "Mo(110)", "about": "Part of a network of reactions for the thermal atomic layer deposition of Mo on itself. The slab was cut from the crystal at rev-vdW-DF2's lattice (a = 3.149 Å), and is 6.7 Å thick, with its lowest 50% of atoms held. In rev-vdW-DF2's tests of this slab with Cl, CO and an adatom, a finer k-mesh than the energies' moved an energy of adsorption by up to 0.03 eV (1.5%), a wider cell (where the site was the same) by 0.02 eV (0.8%), and more held layers by 0.02 eV (0.9%), where the percentages are of those energies' mean size. ", "method": "Plane-wave PAW DFT in our DFT code. rev-vdW-DF2 made the structures and vibrations, from starts that learned potentials proposed, and r²SCAN+rVV10, optB88-vdW and RPBE are single points on those structures. optB88-vdW is close kin to rev-vdW-DF2, so their agreement shows little. RPBE has no dispersion, so it binds large fragments too weakly, to the slab and to each other. A star marks what is adsorbed. Energies are electronic, with no zero-point energy unless they say so. PET-MAD ran with D3 dispersion. The slab is Mo64, with its lowest 32 atoms held, in a cell of 1.12 nm² by 25 Å, with a dipole correction. Its k-mesh is 2×2 shifted for structures and 3×3 for energies, which are extrapolated from a Gaussian smearing of 0.2 eV. Each energy had a search for lower electronic states. rev-vdW-DF2's also tested for a magnet, and the other methods have spin only where it found one. In a bond or a structure the slab's atoms are marked (s) and the layer's (l), and z is from the slab's highest atom under the layer alone. Atoms count as bonded within 1.22 times the sum of their covalent radii plus 0.1 Å, and hollows of different stacking aren't told apart. Wavenumbers are with the slab held still, so by the reduced mass the stretch of a bond to one of its atoms is too low, by up to about half where that atom is much the lighter. The layer is held still too, so the stretch of a heavy atom's bond to one of its light atoms can be several times too low. The layer's copies are spectators, and whatever the equation names is added to them. Every structure has that same count, which stay whole on the slab but are arranged anew, and its energy is taken against the layer alone, as its own search arranged it, which needn't be the lowest way. What is added can squeeze the spectators into the rest of a small cell, which can cost more than on a wide face at this coverage. Only a metal atom that is added, bare or in a complex, may bond to spectators, and not if one of its ligands is their like. Any other bond to one counts as another species, and so as another step. Whether such a layer would form, or last at a process's temperature, isn't tested here.", "the_layer_alone_in_rev-vdW-DF2": {"copies_by_their_bonds": {"H to 3 Mo": 6}}, "known_errors": ["Against 9 binding energies of H, O and small molecules on Ru, Rh and Ir, derived from measurements, the mean absolute error was 0.33 eV (29% of the mean size) in rev-vdW-DF2, 0.49 (43%) in r²SCAN+rVV10, 0.33 (29%) in optB88-vdW and 0.29 (25%) in RPBE. In rev-vdW-DF2, all of them were too strong. RPBE's error is mostly that of NH₃ and two alkanes, which it binds too weakly or not at all. In rev-vdW-DF2, 7 differences between them of over 0.2 eV (0.61 on average) were 25% off, and 100% had the right sign. So rev-vdW-DF2 missed our pass mark (0.2 eV and 25%, with differences under 50% off and 85% right in sign). Trends between faces are barely tested. No measured case had a halogen, a precursor or a large ligand, or was on Mo or a compound.", "In all 26 whole reactions that were checked against tabulated enthalpies (of metal halides, carbonyls and RuO₄), all four methods put the way from the gaseous precursor to the film too far uphill, by a mean 1.6 to 1.9 eV a molecule (47% to 57% of the mean size). Their spread doesn't show this error, and how it's shared among the steps is unknown.", "That check is of clean faces. Among spectators only two values were checked, water's binding among O on Ru and CO's barrier to burning among O on Rh (with 0.44 of a layer, against the measured 0.5), and the mean absolute error was 0.18 eV (20% of the mean size) in rev-vdW-DF2, 0.33 (37%) in r²SCAN+rVV10, 0.18 (21%) in optB88-vdW and 0.27 (30%) in RPBE. These are too few for a pass.", "A lower arrangement may exist. A fragment that is no step's reactant has seldom had such a start.", "Of 161 random states and tops on covered faces, a search twice as long from another seed found one lower by over 0.1 eV for 29 (18%), by 1.12 eV at most, and only a higher one for 25. It found one for 1 of the 2 that had none.", "In 14 random cases with no spin in the narrower cells, VASP's r²SCAN+rVV10 gave the saddles' heights over their two ends within 0.008 eV of this program's on average (1.0% of their mean size), and 0.04 eV at worst."], "search": "The learned potential PET-MAD relaxed 56 starts, and then 32 changes to the lowest. The starts brought the free molecule down onto the layer or into a hole in it, or took its poses from the clean face, so a lower form may lie behind a barrier. Some were set aside, as it broke up (4 starts). Another learned potential relaxed the lowest again. DFT relaxed 5 of the proposed structures.", "reaction": "MoF6(g) → MoF6*", "its_energy_eV": {"covered": {"rev-vdW-DF2": -2.52, "r²SCAN+rVV10": -3.34, "optB88-vdW": -2.79, "RPBE": -1.57, "range": "1.77 eV, 69% of their mean size (0.82 eV without RPBE)", "signs": "agree"}, "clean": {"rev-vdW-DF2": -2.59, "r²SCAN+rVV10": -3.37, "optB88-vdW": -2.81, "RPBE": -1.46}}, "rise_from_the_clean_face_eV": {"rev-vdW-DF2": 0.07, "r²SCAN+rVV10": 0.03, "optB88-vdW": 0.01, "RPBE": -0.11, "range": "0.18 eV, of values near zero (0.06 eV without RPBE)", "signs": "differ, but only by RPBE's"}, "in_rev-vdW-DF2": {"bonded": "F to 1 Mo (×2); F to 2 Mo", "bonded_on_the_clean_face": "Mo to 2 Mo; F to 1 Mo (×4)", "bonds_to_the_slab_Å": {"F3–Mo(s)": [2.16], "F5–Mo(s)": [2.08], "F6–Mo(s)": [2.24, 2.3]}, "own_bonds_Å": {"Mo1–F2": 1.85, "Mo1–F3": 1.99, "Mo1–F4": 1.87, "Mo1–F5": 2.1, "Mo1–F6": 2.16, "Mo1–F7": 1.86}, "bader_charge_e": -1.34, "bader_charges_e": {"Mo1": 2.51, "F2": -0.57, "F3": -0.69, "F4": -0.58, "F5": -0.71, "F6": -0.74, "F7": -0.57}, "work_function_eV": {"the_layer_alone": 4.86, "with_it": 5.7}, "moment_of_the_cell_μB": 1.66, "wavenumbers_cm-1": "33 49 62 77 94 101 126 171 177 206 224 241 245 280 289 349 395 434 615 652 677", "to_the_nearest_spectators_Å": ["F3–H(l) 2.93", "F3–H(l) 3.72", "F5–H(l) 3.83"], "structure_Å": "Mo1 0.00 0.00 3.37; F2 -0.72 -1.67 3.72; F3 0.62 1.42 2.12; F4 -1.13 1.16 4.31; F5 1.35 -1.05 2.16; F6 -1.48 -0.02 1.80; F7 1.36 0.26 4.61; Mo(s) 0.79 1.38 -0.03; Mo(s) 1.66 -1.26 0.11; Mo(s) -1.11 -1.26 -0.03; Mo(s) -2.10 1.33 0.05; H(l) -1.61 3.00 1.07; H(l) 3.81 3.05 1.10; H(l) 1.03 -4.70 1.05"}, "run_times": ["a search for a fragment's layers with the learned potential PET-MAD (90 atoms): 822 s on 16 vCPUs (AMD EPYC).", "anneals by molecular dynamics, and relaxations with a learned potential, and not DFT (70 atoms): 67 s on one shared H100.", "relaxations with a learned potential, and not DFT, 2 runs (70 to 77 atoms): 1 to 2 s each on one shared H100.", "rev-vdW-DF2 relaxation of a slab in our DFT code, 9 runs (70 to 77 atoms): 33 to 216 s each on 16 vCPUs (AMD EPYC).", "rev-vdW-DF2 single point on a slab in our DFT code, with a search for lower electronic states, 5 runs (70 to 77 atoms): 22 to 364 s each on 16 vCPUs (AMD EPYC).", "a search for a fragment's poses with the learned potential PET-MAD (71 atoms): 204 s on 16 vCPUs (AMD EPYC).", "a search for a fragment's poses among spectators with the learned potential PET-MAD, 2 runs (77 atoms): 188 to 200 s each on 16 vCPUs (AMD EPYC, Intel Xeon).", "r²SCAN+rVV10 single point on a slab in our DFT code, with a search for lower electronic states, 2 runs (70 to 77 atoms): 117 to 420 s each on 16 vCPUs (AMD EPYC).", "optB88-vdW single point on a slab in our DFT code, with a search for lower electronic states, 2 runs (70 to 77 atoms): 33 to 297 s each on 16 vCPUs (AMD EPYC).", "RPBE single point on a slab in our DFT code, with a search for lower electronic states, 2 runs (70 to 77 atoms): 31 to 285 s each on 16 vCPUs (AMD EPYC).", "rev-vdW-DF2 force constants of an adsorbate by finite differences in our DFT code, 2 runs (77 atoms): 317 to 486 s each on 16 vCPUs (AMD EPYC)."]}